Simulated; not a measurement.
{"material": "amorphous Ti₀.₇Hf₀.₃O₂ on Si", "family": "amorphous insulators on silicon, germanium and other cubic channels", "design": {"channel": "Si", "host": "Ti", "guest": "Hf", "share": 0.3, "nitrogen": 0}, "what": "one cell of amorphous Ti₀.₇Hf₀.₃O₂", "formula": "Hf10Ti24O68", "method": "Quenched from the melt with the learned potential PET-MAD, which also gave the vibrations, and relaxed with its cell in r²SCAN (our DFT code). The gap with vibrations is from one snapshot, so its difference from the gap at rest is noisy. A gap is at Γ. It passes over one filled level for every 20 anions, and up to as many empty ones that are spread over fewer than ten atoms. The number of empty levels that are passed over is 1 in r²SCAN, 1 in HSE06, and in dielectric-dependent PBE0 1 at rest and 3 in the snapshot. So those four gaps may not all end on the same level. With 1 empty level passed over in each, and the same filled ones, the gaps would be 3.46, 4.64, 5.19 and 4.90 eV. Our DFT code is version 0.2.0, and VASP is version 6.6.1, in our patched build r10. PET-MAD gives forces in two ways, as the gradient of its energy and by a quicker direct prediction, which needn't agree with it. This cell was quenched with the gradient, and the glasses in the method's own check against measurements with the direct forces. The optical permittivity is from r²SCAN in VASP.", "check_against_measurements": {"summary": "This method failed its check, against internal photoemission from one group on 12 channels and photoemission from seven groups on silicon. Between channels, a change in the insulator's conduction edge over the channel's valence edge was 0.68 eV off (root mean square), where 0.5 was allowed and predicting no change gives 0.70. A change of insulator was 0.69 eV off for electrons, against 0.64, and 0.87 for holes, against 0.92. Without silica, both were about twice as far off as predicting no change. Against internal photoemission, the conduction edges of insulators other than silica lay 0.5 eV too low on silicon, on average, and 0.5 eV too high on germanium. Barriers for holes were 0.7 eV too high on average, and Al₂O₃'s and HfO₂'s on silicon 0.9 to 2.3 eV too high. Nine of the alloy channels weren't compared, SiGe among them. The channel's gap, which the barrier for electrons subtracts, is unchecked, as are the density, the permittivity and the bonds.", "properties": {}}, "caveats": ["By our own rule, a cell is partly crystallised if its cations' strongest Bragg peak is over half a perfect crystal's. Glassy ones have 0.15 to 0.4 of it, and some lie between.", "The hybrid's gaps of these glasses can miss those of real films by about 2 eV either way. Silica's is 9.9 eV against a measured 8.9 (Afanas'ev and Stesmans, 2000)."], "quench_ps": 14.1, "partly_crystallised": false, "density_g_cm3": 4.922, "optical_permittivity_zz": 4.41, "gap_ev": {"r2scan": 3.462, "hse06": 4.639, "dielectric_dependent_pbe0": 5.187, "dielectric_dependent_pbe0_with_vibrations": 5.024}, "cations": {"Hf": {"anions_around": 6.4, "median_bond_angstrom": 2.091}, "Ti": {"anions_around": 5.25, "median_bond_angstrom": 1.907}}, "largest_force_left_ev_angstrom": 0.039, "structure_from_learned_potential": {"lattice_angstrom": [[11.109, 0.0, 0.0], [0.0, 11.109, 0.0], [0.0, 0.0, 11.109]], "sites_fractional": [["O", 0.1715, 0.7261, 0.9798], ["Hf", 0.0874, 0.0913, 0.2643], ["Ti", 0.2334, 0.278, 0.3883], ["Ti", 0.7685, 0.2548, 0.8438], ["O", 0.6154, 0.696, 0.246], ["O", 0.1424, 0.4485, 0.7844], ["O", 0.9434, 0.7949, 0.925], ["Ti", 0.4319, 0.5094, 0.0417], ["Hf", 0.5283, 0.852, 0.9008], ["Ti", 0.4838, 0.892, 0.6035], ["O", 0.3866, 0.2078, 0.0126], ["O", 0.2063, 0.2463, 0.211], ["Ti", 0.9937, 0.1574, 0.956], ["Ti", 0.2395, 0.8364, 0.109], ["O", 0.1416, 0.5944, 0.5061], ["O", 0.6584, 0.7132, 0.8103], ["O", 0.4515, 0.4014, 0.1704], ["O", 0.9839, 0.9649, 0.339], ["Ti", 0.1798, 0.4749, 0.6204], ["O", 0.885, 0.7035, 0.1368], ["Ti", 0.8964, 0.8931, 0.4499], ["Hf", 0.3317, 0.941, 0.3841], ["O", 0.8346, 0.8884, 0.7351], ["O", 0.6294, 0.1786, 0.1288], ["O", 0.5184, 0.945, 0.2149], ["O", 0.5658, 0.2676, 0.6189], ["O", 0.5974, 0.9919, 0.6462], ["O", 0.7693, 0.4191, 0.7755], ["O", 0.3842, 0.5939, 0.8849], ["Ti", 0.5432, 0.1657, 0.9937], ["O", 0.5156, 0.7124, 0.5841], ["O", 0.7844, 0.1435, 0.73], ["Ti", 0.967, 0.2922, 0.5201], ["O", 0.5069, 0.8654, 0.4254], ["O", 0.2667, 0.453, 0.0086], ["O", 0.4254, 0.8186, 0.7568], ["O", 0.9618, 0.732, 0.4785], ["Ti", 0.7891, 0.1408, 0.1471], ["O", 0.6177, 0.7763, 0.0394], ["O", 0.2245, 0.6436, 0.7181], ["O", 0.6126, 0.0932, 0.4081], ["O", 0.1732, 0.3379, 0.5353], ["Ti", 0.428, 0.4541, 0.3255], ["O", 0.5497, 0.5042, 0.7135], ["O", 0.1415, 0.2271, 0.969], ["O", 0.2558, 0.117, 0.3943], ["Hf", 0.6819, 0.1391, 0.5672], ["O", 0.2587, 0.4655, 0.3195], ["O", 0.4095, 0.6324, 0.1278], ["Hf", 0.2418, 0.6501, 0.348], ["O", 0.9832, 0.1076, 0.1165], ["O", 0.9364, 0.3056, 0.8801], ["Ti", 0.6418, 0.9588, 0.3295], ["O", 0.8128, 0.1526, 0.9762], ["O", 0.3995, 0.3259, 0.432], ["O", 0.1476, 0.8533, 0.7544], ["O", 0.9772, 0.442, 0.6269], ["O", 0.5611, 0.0198, 0.9201], ["O", 0.0506, 0.2337, 0.3795], ["Ti", 0.2558, 0.2892, 0.061], ["O", 0.8139, 0.5872, 0.9181], ["O", 0.2129, 0.9635, 0.2344], ["O", 0.1656, 0.9503, 0.0176], ["O", 0.7655, 0.0023, 0.2278], ["O", 0.0028, 0.0343, 0.8454], ["Ti", 0.0267, 0.6406, 0.0947], ["Ti", 0.8853, 0.424, 0.2545], ["Ti", 0.5017, 0.4018, 0.5704], ["Ti", 0.2068, 0.5727, 0.8885], ["O", 0.571, 0.4799, 0.4425], ["O", 0.9255, 0.4627, 0.4101], ["Hf", 0.7263, 0.635, 0.0979], ["Ti", 0.6634, 0.5404, 0.8359], ["O", 0.942, 0.6523, 0.7057], ["Hf", 0.4121, 0.634, 0.7102], ["O", 0.1412, 0.7082, 0.2033], ["Hf", 0.9483, 0.4748, 0.8119], ["O", 0.751, 0.4974, 0.207], ["O", 0.3942, 0.8443, 0.028], ["Hf", 0.6063, 0.679, 0.4328], ["O", 0.6135, 0.2759, 0.8945], ["O", 0.0181, 0.9235, 0.5794], ["Ti", 0.9056, 0.5807, 0.5296], ["O", 0.0453, 0.5531, 0.9466], ["O", 0.8272, 0.0219, 0.5339], ["O", 0.2261, 0.8041, 0.4602], ["O", 0.8131, 0.2625, 0.5092], ["O", 0.7521, 0.6104, 0.5242], ["O", 0.8484, 0.2679, 0.2292], ["Ti", 0.494, 0.7903, 0.1674], ["O", 0.7366, 0.8325, 0.4097], ["O", 0.3553, 0.9745, 0.5607], ["O", 0.0025, 0.1735, 0.6305], ["Ti", 0.8382, 0.7511, 0.805], ["Ti", 0.9296, 0.0343, 0.6737], ["Hf", 0.1116, 0.7659, 0.5999], ["O", 0.0068, 0.4947, 0.1677], ["O", 0.3504, 0.4813, 0.6137], ["O", 0.343, 0.7958, 0.2566], ["O", 0.5985, 0.5258, 0.9874], ["O", 0.418, 0.6184, 0.377], ["Ti", 0.0824, 0.8788, 0.8948]]}, "structure_after_r2scan": {"lattice_angstrom": [[10.991, -0.089, 0.349], [-0.089, 11.045, -0.304], [0.349, -0.304, 11.196]], "sites_fractional": [["O", 0.1872, 0.6934, 0.0194], ["Hf", 0.0818, 0.0728, 0.2344], ["Ti", 0.2488, 0.2575, 0.3747], ["Ti", 0.7576, 0.2632, 0.849], ["O", 0.6293, 0.7192, 0.2513], ["O", 0.1367, 0.4455, 0.7783], ["O", 0.9031, 0.8285, 0.9371], ["Ti", 0.4362, 0.5058, 0.02], ["Hf", 0.5135, 0.8339, 0.9105], ["Ti", 0.4883, 0.8992, 0.6117], ["O", 0.3677, 0.168, 0.9921], ["O", 0.2222, 0.2197, 0.2049], ["Ti", 0.9826, 0.1905, 0.9644], ["Ti", 0.2289, 0.8244, 0.1358], ["O", 0.1388, 0.5952, 0.5214], ["O", 0.6537, 0.7202, 0.8071], ["O", 0.4218, 0.3755, 0.1221], ["O", 0.9771, 0.9565, 0.3246], ["Ti", 0.1833, 0.4727, 0.6197], ["O", 0.8942, 0.691, 0.1316], ["Ti", 0.9124, 0.892, 0.454], ["Hf", 0.3501, 0.9393, 0.3931], ["O", 0.8397, 0.897, 0.7305], ["O", 0.6021, 0.1689, 0.1328], ["O", 0.5035, 0.9391, 0.242], ["O", 0.5663, 0.2766, 0.5778], ["O", 0.6028, 0.0064, 0.6419], ["O", 0.7665, 0.4179, 0.7674], ["O", 0.3999, 0.6158, 0.8887], ["Ti", 0.5333, 0.151, 0.991], ["O", 0.5211, 0.7151, 0.5846], ["O", 0.7833, 0.1541, 0.73], ["Ti", 0.9884, 0.2813, 0.5208], ["O", 0.5206, 0.8611, 0.4363], ["O", 0.2743, 0.4473, 0.9791], ["O", 0.4237, 0.8246, 0.761], ["O", 0.9787, 0.738, 0.486], ["Ti", 0.7644, 0.1387, 0.1464], ["O", 0.6088, 0.7638, 0.0408], ["O", 0.2279, 0.6451, 0.7296], ["O", 0.6527, 0.0835, 0.3995], ["O", 0.178, 0.3405, 0.5172], ["Ti", 0.41, 0.4704, 0.2834], ["O", 0.5522, 0.5064, 0.7008], ["O", 0.1329, 0.2482, 0.9843], ["O", 0.3106, 0.1218, 0.4029], ["Hf", 0.6929, 0.1475, 0.563], ["O", 0.2484, 0.4748, 0.2901], ["O", 0.4402, 0.6022, 0.1492], ["Hf", 0.232, 0.6534, 0.3656], ["O", 0.9637, 0.1164, 0.1103], ["O", 0.922, 0.3277, 0.89], ["Ti", 0.6571, 0.9412, 0.3238], ["O", 0.7955, 0.1711, 0.9825], ["O", 0.4076, 0.3477, 0.3937], ["O", 0.1213, 0.8497, 0.7933], ["O", 0.979, 0.4446, 0.6181], ["O", 0.5655, 0.0002, 0.9258], ["O", 0.0677, 0.1997, 0.3768], ["Ti", 0.2723, 0.2836, 0.06], ["O", 0.811, 0.5999, 0.9046], ["O", 0.2208, 0.9598, 0.2575], ["O", 0.1249, 0.9324, 0.0645], ["O", 0.7531, 0.983, 0.1923], ["O", 0.9986, 0.0598, 0.8532], ["Ti", 0.0357, 0.6167, 0.1112], ["Ti", 0.8605, 0.4241, 0.25], ["Ti", 0.505, 0.4095, 0.5299], ["Ti", 0.207, 0.5713, 0.8927], ["O", 0.602, 0.4958, 0.4309], ["O", 0.9136, 0.4847, 0.3941], ["Hf", 0.731, 0.6363, 0.0854], ["Ti", 0.6597, 0.5419, 0.8164], ["O", 0.9512, 0.6633, 0.7099], ["Hf", 0.4163, 0.6357, 0.708], ["O", 0.1253, 0.7032, 0.2332], ["Hf", 0.9456, 0.4848, 0.8055], ["O", 0.735, 0.4957, 0.1851], ["O", 0.3845, 0.8358, 0.0504], ["Hf", 0.6249, 0.6824, 0.4373], ["O", 0.5951, 0.2654, 0.8914], ["O", 0.0373, 0.934, 0.5884], ["Ti", 0.9142, 0.5847, 0.5288], ["O", 0.0383, 0.5637, 0.9433], ["O", 0.8456, 0.027, 0.5392], ["O", 0.2363, 0.8043, 0.4828], ["O", 0.8317, 0.2641, 0.5075], ["O", 0.7621, 0.6307, 0.5439], ["O", 0.8197, 0.2661, 0.2419], ["Ti", 0.4936, 0.7829, 0.1789], ["O", 0.7572, 0.8334, 0.411], ["O", 0.3632, 0.9803, 0.57], ["O", 0.014, 0.1853, 0.6399], ["Ti", 0.8302, 0.7638, 0.8038], ["Ti", 0.9352, 0.0423, 0.6767], ["Hf", 0.1111, 0.7712, 0.6238], ["O", 0.9984, 0.4641, 0.1581], ["O", 0.3548, 0.4832, 0.605], ["O", 0.3369, 0.7793, 0.266], ["O", 0.603, 0.5147, 0.9703], ["O", 0.4107, 0.6091, 0.383], ["Ti", 0.0431, 0.9138, 0.9211]]}, "run_times": ["r²SCAN and HSE06 on the channel's crystal in our DFT code (8 atoms): 26 s on 16 vCPUs (Intel Xeon).", "melt and quench of the insulator on the channel with PET-MAD, 10 runs (215 atoms): 969 to 2,404 s each on 16 vCPUs (AMD EPYC).", "r²SCAN relaxation of the stack in our DFT code, 10 runs (215 atoms): 167 to 380 s each on 16 vCPUs (AMD EPYC, Intel Xeon).", "melt, quench and vibrations of the glass with PET-MAD, on its energy's gradient, 6 runs (102 atoms): 4,078 to 4,319 s each on 4 vCPUs (AMD EPYC).", "r²SCAN relaxation of the glass in our DFT code, 6 runs (102 atoms): 180 to 432 s each on 16 vCPUs (AMD EPYC).", "levels of the glass in our DFT code, once with HSE06 and twice with dielectric-dependent PBE0, 6 runs (102 atoms): 377 to 1,117 s each on 16 vCPUs (AMD EPYC, Intel Xeon)."]}